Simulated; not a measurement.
{"formula": "MnRuSi2", "space_group": "P4/mmm", "property": "Mössbauer parameters", "of": {"nucleus": "99Ru"}, "method": {"name": "r²SCAN", "program": "dft", "known_error": "In our tests its isomer shifts missed 11 measured ones by 0.06 mm/s on average, of a range of 1.9."}, "notes": ["The parameters are for atoms at rest. Velocities are for the γ ray of 89.4 keV. The coupling is eQVzz, for the excited level's tabulated quadrupole moment Q of +231 mb (Stone, IAEA, INDC(NDS)-0833, 2021).", "The hyperfine field rests on the calculated magnetic order, leaves out its orbital and dipolar parts, which can be as large, and isn't given as a value. In our tests on two oxides, with parallel spins, it was 0.9 and 2.9 times the measured one.", "The isomer shift is against Ru metal, from the density at the nucleus by a straight line that is fitted to the measured shifts of 11 sites. Four of those are complex ions, which we calculated in salts of our own choice. We haven't compared this nucleus's calculated couplings with measured ones.", "The gradients are those of the magnetic state, whose order, uneven filling of the orbitals or slight distortion can give a site a gradient or an asymmetry that the structure's symmetry forbids.", "The remaining notes are on the crystal's structure and ground state.", "r²SCAN can give a metal moments that are too large, or that the real one lacks, and can choose the wrong order."], "structure": {"cell": {"a": 2.846, "c": 5.669}, "sites": [["Mn", "1a", 0, 0, 0], ["Ru", "1b", 0, 0, 0.5], ["Si", "2h", 0.5, 0.5, 0.233]], "relaxed_in": "r²SCAN", "starting_structure": "a calculated one from the Alexandria database"}, "values": {"sites": {"Ru": {"isomer_shift_mm_per_s": -0.4, "quadrupole_coupling_mm_per_s": 0.04, "Vzz_1e21_V_per_m2": 0.54, "asymmetry": 0, "Vzz_axis": "along c", "contact_hyperfine_field_T": null}}}, "ground_state": {"method": "r²SCAN", "program": "dft", "energy_above_hull_meV_per_atom": 129, "magnetic_order": "ferromagnetic"}, "notes_on_the_results": {"notes": ["At Ru the calculation gives a contact hyperfine field of −2.7 T, counted as positive along the crystal's net spin moment.", "By Löwdin's projections, Ru's d orbitals hold 7.62 electrons, and dxy + dx²−y² − (dxz + dyz)/2 − dz² is +0.04, with z along the axis of Vzz. These counts move charge from anions to cations, so they compare only between sites with like neighbours, and to about 0.03 electron. A positive imbalance makes Vzz more positive, but uneven p orbitals, which aren't counted, often outweigh it."]}, "run_times": {"this_property": ["r²SCAN single point with electric field gradients, 2 runs (4 atoms, spin-polarised): 27 s (8,000 k-points) and 43 s (21,866 k-points) on 16 vCPUs (AMD EPYC).", "r²SCAN single point (4 atoms, 4,608 k-points, spin-polarised): 52 s on 4 vCPUs (AMD EPYC).", "Together these used 22 vCPU-minutes."]}}